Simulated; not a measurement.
{"molecule": "Ir(C5Me5)(C2H4)2", "what": "How bis(ethylene)(pentamethylcyclopentadienyl)iridium ionises, takes up an electron and breaks into ions, in the gas", "formula": "C14H23Ir", "ligands": {"C5Me5": "pentamethylcyclopentadienyl", "C2H4": "ethylene"}, "about": "Each species is calculated as one molecule in vacuum, in its lowest form found. Molecules are chosen to fill series, and some have never been made.", "series": ["The ions of Ir(C2H4)2X, in the gas", "The ions of Ir(C5Me5)(C2H4)ₙ, in the gas", "Ions by the loss of X from Ir(C2H4)2X, in the gas", "Ions by the loss of C5Me5 from Ir(C5Me5)(C2H4)ₙ, in the gas", "Ions by the loss of C2H4 from Ir(C2H4)2X, in the gas"], "method": {"program": "PySCF 2.15.1, with density fitting. Our own code converges most of its orbitals, by direct minimisation, moves the atoms, and does some of its sums in a faster order.", "structures": "Relaxed in ωB97X-D3(BJ) and def2-TZVP (def2-SVP on C and H past 12 atoms), with core potentials beyond Kr, and with diffuse s and p functions for an anion. Differences of its forces gave the harmonic vibrations. Hirshfeld's charges and spins rest on spherical, spin-restricted Hartree–Fock atoms in their ground configurations, with fractional fillings.", "search": "A neutral's shapes, conformers and spins were searched with the learned potential OrbMol-v2, and then with DFT. Each ion was relaxed in its likely spins, first in def2-SVP, from the neutral's structure, from forms that the potential proposed and, with up to 8 atoms, from stretched and bent ones. It's the lowest form that any start reached, even if its bonds changed. Other isomers weren't searched for, and may lie lower.", "energies": "Differences of single points on those structures, with all electrons and scalar relativity (X2C), in x2c-TZVPPall with diffuse s, p and d functions (on H, x2c-TZVPall with a diffuse s). Each electronic state is the lowest found in ωB97X-D3(BJ), and the other methods start from it. Open shells are unrestricted, and so is a singlet where that was found to lower it. The main method is ωB97M-V, whose VV10 term is added after convergence, and B2GP-PLYP is a double hybrid. Each species has the spin that is lowest in ωB97M-V, unless all three other functionals put another lower. PBE0, and r²SCAN more so, tend to spread a hole or an extra electron too widely, which makes such ions too stable. An anion counts only if it holds its electron, in ωB97M-V and at its own structure, since the energy of one that doesn't depends on the basis.", "shared_terms": "Every method's value includes the same spin–orbit shift, from two-component X2C with Boettger's screening, in a split-valence basis, with 30% exact and 70% non-collinear Slater exchange, whose spin part is scaled where a transition metal's spin would otherwise change. In tests that scaling itself lowered a state by up to 0.14 eV (2% of an ionisation energy), and which states had it isn't recorded. The shift can also miss much of a degenerate level's lowering, which matters most in small radicals of heavy metals. Adiabatic values and thresholds are for 0 K, with the same unscaled zero-point energies. Vertical ones have none. An affinity is positive where the anion lies below the neutral.", "neutrals_whose_search_was_refined_in_PBE0-D3(BJ)_in_dft": ["Ir(C5Me5)(C2H4)2", "Ir(C2H4)2", "C5Me5", "Ir(C5Me5)(C2H4)", "C2H4"]}, "checks_against_measurements": ["On 24 measured vertical ionisation energies of transition metals' compounds (d⁰ and d¹⁰ halides and oxides, metallocenes and two carbonyls), ωB97M-V is off by a mean of 0.22 eV (2.3%), which passes the limit of 5% that was set beforehand, as do its trends. It had no case like this one, so this counts as unchecked.", "On 23 measured adiabatic ionisation energies of transition metals' compounds (small oxides, carbonyls, Cp compounds and three monofluorides), ωB97M-V is off by a mean of 0.22 eV (2.9%), which passes the limit of 5% that was set beforehand, as do its trends. It had no case like this one, so this counts as unchecked.", "On 36 measured adiabatic electron affinities of transition metals' compounds (mostly oxides and carbonyls, with only two halides), ωB97M-V is off by a mean of 0.20 eV (9.8%), which passes the limit of 12% that was set beforehand, as do its trends. It had no case like this one, so this counts as unchecked.", "On 14 measured vertical detachment energies (two thirds of them of metal halides' closed-shell anions), ωB97M-V is off by a mean of 0.13 eV (2.7%), but that is too few to judge. It gave no value for 1 more. Its mean signed error is -2.0%, and its largest is 0.22 eV. Its differences between related molecules are 17% off, and 5 of the 5 that are clearly not zero have the right sign. The other methods' mean errors are PBE0-D3(BJ) 11.1% on 14, r²SCAN-D4 15.0% on 14, B2GP-PLYP-D3(BJ) 5.4% on 14, CCSD(T) 1.2% on 14.", "On 16 measured thresholds of dissociative ionisation (of halomethanes, three hydrides and three carbonyls), ωB97M-V is off by a mean of 0.25 eV (2.1%), which passes the limit of 3% that was set beforehand, as do its trends. It had no case like this one, so this counts as unchecked.", "Vertical affinities and the other thresholds have no check of their own."], "check_of_the_search": "120 of these molecules, of up to 25 atoms, were drawn at random and calculated again from other starts, with twice the search. Of 63 main-group ones, 59 kept their ionisation energies and adiabatic affinity within 0.05 eV (about 0.5% of an ionisation energy), and in 1 a value changed by over 0.2 eV or only one search found the ion. Of 57 with a transition metal, 54 kept their ionisation energies and adiabatic affinity within 0.05 eV (about 0.5% of an ionisation energy), and in none a value changed by over 0.2 eV or only one search found the ion.", "check_in_a_second_code": "Psi4 1.11 repeated ωB97M-V's single points for 56 small molecules drawn at random, from its own first guess and with no search for the electronic state. Of 99 adiabatic ionisation energies and affinities, 88 agree within 0.02 eV (about 0.2% of an ionisation energy, or 1% of an affinity), and 9 differ by over 0.1 eV. In 8 of those Psi4's total energies are the higher, as they would be if it stopped in a higher state. The median difference is 0.3 meV. ", "doubts": ["Some of these results are doubtful; see the notes after them."], "ionisation": {"vertical_ionisation_energy": {"eV": {"ωB97M-V": 6.98, "PBE0-D3(BJ)": 6.83, "r²SCAN-D4": 6.75, "B2GP-PLYP-D3(BJ)": 6.92}, "agreement": "They agree on its sign, and span 0.23 eV (3% of ωB97M-V's).", "of_which_eV": {"spin–orbit": -0.03}}, "adiabatic_ionisation_energy": {"eV": {"ωB97M-V": 6.46, "PBE0-D3(BJ)": 6.41, "r²SCAN-D4": 6.33, "B2GP-PLYP-D3(BJ)": 6.47}, "agreement": "They agree on its sign, and span 0.14 eV (2% of ωB97M-V's).", "of_which_eV": {"zero-point": 0.0, "spin–orbit": -0.02}}, "the_ion's_relaxation_from_the_neutral's_structure_in_ωB97M-V_eV": -0.53, "the_orbital_that_is_emptied_in_ωB97M-V": {"percent_on": {"C 2p": 77, "Ir 5d": 12, "H 1s": 8}, "rms_radius_Å": 2.3, "without_that_electron_it_is_a": "doublet"}}, "attachment": {"adiabatic_electron_affinity": {"eV": {"ωB97M-V": -0.8, "PBE0-D3(BJ)": -0.68, "r²SCAN-D4": -0.48, "B2GP-PLYP-D3(BJ)": -0.7}, "agreement": "They agree on its sign, and span 0.32 eV (40% of ωB97M-V's).", "of_which_eV": {"zero-point": 0.16, "spin–orbit": 0.01}}, "anion's_vertical_detachment_energy": {"eV": {"ωB97M-V": 0.12, "PBE0-D3(BJ)": 0.19, "r²SCAN-D4": 0.25, "B2GP-PLYP-D3(BJ)": 0.12}, "agreement": "They agree on its sign, and span 0.13 eV (108% of ωB97M-V's).", "of_which_eV": {"spin–orbit": 0.01}}, "the_extra_electron's_orbital_in_the_relaxed_anion_in_ωB97M-V": {"percent_on": {"C 2p": 59, "Ir 5d": 23, "H 1s": 6, "beyond the free atoms' filled and partly filled shells": 8}, "rms_radius_Å": 2.5, "without_that_electron_it_is_a": "singlet"}, "notes": ["At the neutral's structure, Ir(C5Me5)(C2H4)2⁻ isn't bound in these calculations, so no vertical affinity is given.", "In ωB97M-V the anion lies above the neutral and a free electron, so it's at best metastable.", "With its dipole of 2.8 D in ωB97M-V, the neutral may hold an electron very weakly at its own structure, farther out than these bases reach."]}, "breaking": {"a_threshold_is": "The least energy that an electron has to bring, for two parts at rest in their lowest forms. An ion can appear later than that, since no barrier or rate of breaking is calculated, and attachment happens only at the molecule's resonances, which aren't calculated either. A negative threshold means that the step gives out energy. To break a bond into neutrals or an ion pair, an electron usually has to excite the molecule first, which can take several eV more than the energy given. Only the breaks that are listed were calculated, and another, such as one within a ligand or the loss of H2 or HX, may need less.", "breaks": [{"parts": [{"species": "Ir(C2H4)2", "name": "bis(ethylene)iridium", "spins": {"Ir(C2H4)2": "doublet", "Ir(C2H4)2⁺": "singlet", "Ir(C2H4)2⁻": "singlet"}, "in_ωB97M-V_eV": {"adiabatic ionisation energy": 7.59, "adiabatic electron affinity": 0.68}}, {"species": "C5Me5", "name": "pentamethylcyclopentadienyl radical", "spins": {"C5Me5": "doublet", "C5Me5⁺": "triplet", "C5Me5⁻": "singlet"}, "in_ωB97M-V_eV": {"adiabatic ionisation energy": 6.84, "adiabatic electron affinity": 1.26}}], "thresholds": [{"bond dissociation energy at 0 K": "Ir(C5Me5)(C2H4)2 → Ir(C2H4)2 + C5Me5", "eV": {"ωB97M-V": 3.89, "PBE0-D3(BJ)": 3.83, "r²SCAN-D4": 3.62, "B2GP-PLYP-D3(BJ)": 4.3}, "agreement": "They agree on its sign, and span 0.68 eV (17% of ωB97M-V's).", "of_which_eV": {"zero-point": -0.23, "spin–orbit": -0.11}}, {"dissociative ionisation": "e⁻ + Ir(C5Me5)(C2H4)2 → Ir(C2H4)2⁺ + C5Me5 + 2 e⁻", "eV": {"ωB97M-V": 11.48, "PBE0-D3(BJ)": 11.26, "r²SCAN-D4": 11.08, "B2GP-PLYP-D3(BJ)": 11.72}, "agreement": "They agree on its sign, and span 0.64 eV (6% of ωB97M-V's).", "of_which_eV": {"zero-point": -0.17, "spin–orbit": 0.13}, "dissociation_energy_of_Ir(C5Me5)(C2H4)2⁺_into_these_in_ωB97M-V_eV": 5.01}, {"dissociative ionisation": "e⁻ + Ir(C5Me5)(C2H4)2 → Ir(C2H4)2 + C5Me5⁺ + 2 e⁻", "eV": {"ωB97M-V": 10.73, "PBE0-D3(BJ)": 10.53, "r²SCAN-D4": 10.23, "B2GP-PLYP-D3(BJ)": 11.01}, "agreement": "They agree on its sign, and span 0.78 eV (7% of ωB97M-V's).", "of_which_eV": {"zero-point": -0.21, "spin–orbit": -0.11}, "dissociation_energy_of_Ir(C5Me5)(C2H4)2⁺_into_these_in_ωB97M-V_eV": 4.27}, {"dissociative attachment": "e⁻ + Ir(C5Me5)(C2H4)2 → Ir(C2H4)2⁻ + C5Me5", "eV": {"ωB97M-V": 3.21, "PBE0-D3(BJ)": 3.04, "r²SCAN-D4": 2.8, "B2GP-PLYP-D3(BJ)": 3.36}, "agreement": "They agree on its sign, and span 0.56 eV (17% of ωB97M-V's).", "of_which_eV": {"zero-point": -0.31, "spin–orbit": 0.17}, "dissociation_energy_of_Ir(C5Me5)(C2H4)2⁻_into_these_in_ωB97M-V_eV": 2.41}, {"dissociative attachment": "e⁻ + Ir(C5Me5)(C2H4)2 → Ir(C2H4)2 + C5Me5⁻", "eV": {"ωB97M-V": 2.63, "PBE0-D3(BJ)": 2.63, "r²SCAN-D4": 2.47, "B2GP-PLYP-D3(BJ)": 2.98}, "agreement": "They agree on its sign, and span 0.51 eV (19% of ωB97M-V's).", "of_which_eV": {"zero-point": -0.27, "spin–orbit": -0.11}, "dissociation_energy_of_Ir(C5Me5)(C2H4)2⁻_into_these_in_ωB97M-V_eV": 1.82}, {"ion pair": "e⁻ + Ir(C5Me5)(C2H4)2 → Ir(C2H4)2⁻ + C5Me5⁺ + e⁻", "eV": {"ωB97M-V": 10.05, "PBE0-D3(BJ)": 9.74, "r²SCAN-D4": 9.41, "B2GP-PLYP-D3(BJ)": 10.07}, "agreement": "They agree on its sign, and span 0.66 eV (7% of ωB97M-V's).", "of_which_eV": {"zero-point": -0.29, "spin–orbit": 0.17}}]}, {"parts": [{"species": "Ir(C5Me5)(C2H4)", "name": "(ethylene)(pentamethylcyclopentadienyl)iridium", "spins": {"Ir(C5Me5)(C2H4)": "singlet", "Ir(C5Me5)(C2H4)⁺": "doublet", "Ir(C5Me5)(C2H4)⁻": "doublet"}, "in_ωB97M-V_eV": {"adiabatic ionisation energy": 6.15, "adiabatic electron affinity": 0.65}}, {"species": "C2H4", "name": "ethylene", "spins": {"C2H4": "singlet", "C2H4⁺": "doublet"}, "in_ωB97M-V_eV": {"adiabatic ionisation energy": 10.23}, "notes": ["No form of C2H4⁻ was found that holds its electron and lies less than 1 eV above C2H4, in ωB97X-D3(BJ) and without zero-point energy."]}], "thresholds": [{"bond dissociation energy at 0 K": "Ir(C5Me5)(C2H4)2 → Ir(C5Me5)(C2H4) + C2H4", "eV": {"ωB97M-V": 2.08, "PBE0-D3(BJ)": 2.15, "r²SCAN-D4": 2.09, "B2GP-PLYP-D3(BJ)": 2.2}, "agreement": "They agree on its sign, and span 0.12 eV (6% of ωB97M-V's).", "of_which_eV": {"zero-point": -0.17, "spin–orbit": 0.01}}, {"dissociative ionisation": "e⁻ + Ir(C5Me5)(C2H4)2 → Ir(C5Me5)(C2H4)⁺ + C2H4 + 2 e⁻", "eV": {"ωB97M-V": 8.24, "PBE0-D3(BJ)": 8.23, "r²SCAN-D4": 8.09, "B2GP-PLYP-D3(BJ)": 8.3}, "agreement": "They agree on its sign, and span 0.21 eV (3% of ωB97M-V's).", "of_which_eV": {"zero-point": -0.15, "spin–orbit": 0.01}, "dissociation_energy_of_Ir(C5Me5)(C2H4)2⁺_into_these_in_ωB97M-V_eV": 1.77}, {"dissociative ionisation": "e⁻ + Ir(C5Me5)(C2H4)2 → Ir(C5Me5)(C2H4) + C2H4⁺ + 2 e⁻", "eV": {"ωB97M-V": 12.32, "PBE0-D3(BJ)": 12.36, "r²SCAN-D4": 12.26, "B2GP-PLYP-D3(BJ)": 12.47}, "agreement": "They agree on its sign, and span 0.21 eV (2% of ωB97M-V's).", "of_which_eV": {"zero-point": -0.23, "spin–orbit": 0.01}, "dissociation_energy_of_Ir(C5Me5)(C2H4)2⁺_into_these_in_ωB97M-V_eV": 5.86}, {"dissociative attachment": "e⁻ + Ir(C5Me5)(C2H4)2 → Ir(C5Me5)(C2H4)⁻ + C2H4", "eV": {"ωB97M-V": 1.44, "PBE0-D3(BJ)": 1.56, "r²SCAN-D4": 1.44, "B2GP-PLYP-D3(BJ)": 1.63}, "agreement": "They agree on its sign, and span 0.19 eV (13% of ωB97M-V's).", "of_which_eV": {"zero-point": -0.27, "spin–orbit": 0.05}, "dissociation_energy_of_Ir(C5Me5)(C2H4)2⁻_into_these_in_ωB97M-V_eV": 0.64}, {"ion pair": "e⁻ + Ir(C5Me5)(C2H4)2 → Ir(C5Me5)(C2H4)⁻ + C2H4⁺ + e⁻", "eV": {"ωB97M-V": 11.67, "PBE0-D3(BJ)": 11.77, "r²SCAN-D4": 11.61, "B2GP-PLYP-D3(BJ)": 11.9}, "agreement": "They agree on its sign, and span 0.29 eV (2% of ωB97M-V's).", "of_which_eV": {"zero-point": -0.33, "spin–orbit": 0.05}}]}], "notes": ["In ωB97M-V the lowest dissociative ionisation here is e⁻ + Ir(C5Me5)(C2H4)2 → Ir(C5Me5)(C2H4)⁺ + C2H4 + 2 e⁻, at 8.24 eV. It's the lowest in the other methods too.", "In ωB97M-V the lowest dissociative attachment here is e⁻ + Ir(C5Me5)(C2H4)2 → Ir(C5Me5)(C2H4)⁻ + C2H4, at 1.44 eV. It's the lowest in the other methods too."]}, "structures": [{"species": "Ir(C5Me5)(C2H4)2", "spin": "singlet", "in_ωB97X-D3(BJ)": {"parts": [{"part": "Ir", "count": 1, "Hirshfeld_charge_e": 0.2}, {"part": "C5Me5", "count": 1, "distances_Å": {"Ir–C": [2.177, 2.229, 2.234, 2.25, 2.254]}, "Hirshfeld_charge_e": 0.08}, {"part": "C2H4", "count": 1, "distances_Å": {"Ir–C": [2.095, 2.095]}, "Hirshfeld_charge_e": -0.14}, {"part": "C2H4", "count": 1, "distances_Å": {"Ir–C": [2.106, 2.106]}, "Hirshfeld_charge_e": -0.14}], "angles_degrees": {"C2H4–Ir–C2H4": [95], "C2H4–Ir–C5Me5": [132, 133]}, "zero_point_energy_eV": 9.115, "atoms_Å": "Ir 0.000 0.000 0.000; C -0.185 -3.150 -0.958; C -0.869 -1.822 -0.814; C -1.694 -1.416 0.305; C -1.975 -2.231 1.534; C -2.245 -0.135 -0.016; C -3.192 0.660 0.833; C -1.799 0.236 -1.338; C -2.208 1.477 -2.075; C -0.966 -0.810 -1.844; C -0.362 -0.891 -3.215; H 0.713 -3.072 -1.588; H -0.857 -3.890 -1.423; H 0.126 -3.549 0.018; H -2.223 -1.586 2.389; H -1.100 -2.833 1.818; H -2.821 -2.920 1.368; H -3.049 0.441 1.901; H -3.046 1.741 0.692; H -4.239 0.429 0.575; H -3.155 1.315 -2.617; H -1.445 1.776 -2.806; H -2.360 2.320 -1.386; H -1.028 -1.431 -3.910; H -0.178 0.110 -3.628; H 0.602 -1.421 -3.193; C 2.022 -0.483 -0.264; C 1.584 -0.884 1.048; H 2.711 0.362 -0.360; H 2.177 -1.250 -1.033; H 1.415 -1.948 1.252; H 1.951 -0.335 1.922; C 0.149 1.631 1.324; C 0.576 2.026 0.011; H -0.828 1.964 1.695; H 0.896 1.529 2.118; H 1.638 2.220 -0.168; H -0.084 2.655 -0.600"}}, {"species": "Ir(C5Me5)(C2H4)2⁺", "spin": "doublet", "⟨S²⟩_in_ωB97M-V": 0.75, "starts_relaxed": {"by the learned potential": 34, "by DFT": 2}, "in_ωB97X-D3(BJ)": {"parts": [{"part": "Ir", "count": 1, "Hirshfeld_charge_e": 0.27, "Hirshfeld_spin": 0.42}, {"part": "C5Me5", "count": 1, "distances_Å": {"Ir–C": [2.184, 2.198, 2.211, 2.238, 2.238]}, "Hirshfeld_charge_e": 0.52, "Hirshfeld_spin": 0.29}, {"part": "C2H4", "count": 1, "distances_Å": {"Ir–C": [2.171, 2.193]}, "Hirshfeld_charge_e": 0.12, "Hirshfeld_spin": 0.14}, {"part": "C2H4", "count": 1, "distances_Å": {"Ir–C": [2.166, 2.183]}, "Hirshfeld_charge_e": 0.09, "Hirshfeld_spin": 0.15}], "angles_degrees": {"C2H4–Ir–C2H4": [94], "C2H4–Ir–C5Me5": [130, 132]}, "zero_point_energy_eV": 9.115, "atoms_Å": "Ir 0.000 0.000 0.000; C -0.246 -3.159 -0.982; C -0.870 -1.798 -0.884; C -1.745 -1.346 0.173; C -2.111 -2.116 1.402; C -2.192 -0.016 -0.160; C -3.172 0.808 0.620; C -1.665 0.319 -1.461; C -1.971 1.555 -2.246; C -0.862 -0.779 -1.912; C -0.213 -0.874 -3.257; H 0.667 -3.146 -1.591; H -0.948 -3.866 -1.453; H 0.013 -3.554 0.010; H -2.316 -1.449 2.250; H -1.314 -2.813 1.693; H -3.022 -2.707 1.209; H -3.128 0.581 1.694; H -2.993 1.884 0.487; H -4.196 0.596 0.274; H -2.821 1.362 -2.921; H -1.116 1.864 -2.862; H -2.254 2.392 -1.593; H -0.970 -1.159 -4.006; H 0.221 0.087 -3.566; H 0.576 -1.637 -3.281; C 1.997 -0.344 -0.838; C 2.047 -0.461 0.557; H 2.362 0.556 -1.341; H 1.967 -1.243 -1.457; H 2.046 -1.454 1.020; H 2.482 0.340 1.162; C 0.045 1.617 1.441; C 0.485 2.118 0.204; H -0.968 1.835 1.790; H 0.769 1.389 2.230; H 1.553 2.277 0.022; H -0.180 2.724 -0.418"}}, {"species": "Ir(C5Me5)(C2H4)2⁻", "spin": "doublet", "⟨S²⟩_in_ωB97M-V": 0.77, "starts_relaxed": {"by the learned potential": 30, "by DFT": 3}, "in_ωB97X-D3(BJ)": {"parts": [{"part": "Ir", "count": 1, "Hirshfeld_charge_e": 0.2, "Hirshfeld_spin": 0.31}, {"part": "C5Me5", "count": 1, "distances_Å": {"Ir–C": [2.172, 2.178, 2.28, 2.331, 2.672]}, "Hirshfeld_charge_e": -0.53, "Hirshfeld_spin": 0.53}, {"part": "C2H4", "count": 1, "distances_Å": {"Ir–C": [2.086, 2.12]}, "Hirshfeld_charge_e": -0.33, "Hirshfeld_spin": 0.06}, {"part": "C2H4", "count": 1, "distances_Å": {"Ir–C": [2.072, 2.133]}, "Hirshfeld_charge_e": -0.34, "Hirshfeld_spin": 0.1}], "angles_degrees": {"C2H4–Ir–C2H4": [98], "C2H4–Ir–C5Me5": [127, 135]}, "zero_point_energy_eV": 8.952, "atoms_Å": "Ir 0.000 0.000 0.000; C -0.303 -3.103 -1.016; C -0.949 -1.755 -0.874; C -1.730 -1.288 0.259; C -2.033 -2.062 1.509; C -2.277 -0.013 -0.133; C -3.152 0.848 0.734; C -2.148 0.149 -1.582; C -2.399 1.426 -2.323; C -1.073 -0.773 -1.919; C -0.468 -0.916 -3.289; H 0.668 -3.030 -1.529; H -0.941 -3.794 -1.599; H -0.120 -3.564 -0.034; H -2.231 -1.385 2.353; H -1.179 -2.695 1.797; H -2.919 -2.715 1.382; H -2.991 0.633 1.801; H -2.929 1.916 0.580; H -4.225 0.695 0.511; H -2.601 1.242 -3.392; H -1.528 2.114 -2.268; H -3.272 1.963 -1.916; H -1.123 -1.496 -3.970; H -0.300 0.070 -3.749; H 0.506 -1.425 -3.244; C 2.056 -0.296 -0.190; C 1.565 -1.088 0.929; H 2.678 0.586 0.027; H 2.377 -0.816 -1.105; H 1.523 -2.180 0.820; H 1.815 -0.776 1.951; C 0.325 1.558 1.327; C 0.247 2.119 -0.018; H -0.498 1.760 2.031; H 1.304 1.553 1.832; H 1.163 2.507 -0.484; H -0.646 2.701 -0.284"}}], "notes_on_the_results": {"doubts": ["The triplet of Ir(C2H4)2⁺ lies too close to its singlet to be sure of its spin.", "Ir(C5Me5)(C2H4)2⁻ holds its electron so weakly that more diffuse functions might bind it markedly more."]}, "run_times": ["ωB97X-D3(BJ) relaxations of a neutral species, with its vibrations, and its single points in four functionals and with spin–orbit coupling, and its ions at that structure, its Hartree–Fock orbitals and its dipole in small fields, in PySCF (38 atoms): 1,975 s on 32 vCPUs (AMD EPYC).", "search over the ions' shapes, conformers and spins, with the learned potential OrbMol-v2, 5 runs (6 to 38 atoms): 25 to 330 s each on 4 vCPUs (AMD EPYC, Intel Xeon).", "ωB97X-D3(BJ) relaxations of a cation, with its vibrations, and its single points in four functionals and with spin–orbit coupling, in PySCF (38 atoms): 3,650 s on 32 vCPUs (Intel Xeon).", "ωB97X-D3(BJ) relaxations of an anion, with its vibrations, and its single points in four functionals and with spin–orbit coupling, in PySCF (38 atoms): 4,132 s on 32 vCPUs (AMD EPYC).", "ωB97X-D3(BJ) relaxations of a neutral species, with its vibrations, and its single points in four functionals and with spin–orbit coupling, and its ions at that structure, its Hartree–Fock orbitals and its dipole in small fields, in PySCF, 2 runs (13 to 25 atoms): 612 to 2,127 s each on 8 vCPUs (AMD EPYC).", "ωB97X-D3(BJ) relaxations of a cation, with its vibrations, and its single points in four functionals and with spin–orbit coupling, in PySCF, 2 runs (13 to 25 atoms): 544 to 1,708 s each on 8 vCPUs (AMD EPYC).", "ωB97X-D3(BJ) relaxations of an anion, with its vibrations, and its single points in four functionals and with spin–orbit coupling, in PySCF, 2 runs (13 to 25 atoms): 768 to 1,566 s each on 8 vCPUs (AMD EPYC).", "ωB97X-D3(BJ) relaxations of a neutral species, with its vibrations, and its single points in four functionals and with spin–orbit coupling, and its ions at that structure, its Hartree–Fock orbitals and its dipole in small fields, in PySCF (32 atoms): 3,844 s on 16 vCPUs (AMD EPYC).", "ωB97X-D3(BJ) relaxations of a cation, with its vibrations, and its single points in four functionals and with spin–orbit coupling, in PySCF (32 atoms): 4,031 s on 16 vCPUs (AMD EPYC).", "ωB97X-D3(BJ) relaxations of an anion, with its vibrations, and its single points in four functionals and with spin–orbit coupling, in PySCF (32 atoms): 3,663 s on 16 vCPUs (AMD EPYC).", "ωB97X-D3(BJ) relaxations of a neutral species, with its vibrations, and its single points in four functionals and with spin–orbit coupling, and its ions at that structure, its Hartree–Fock orbitals and its dipole in small fields, in PySCF (6 atoms): 58 s on 4 vCPUs (AMD EPYC).", "ωB97X-D3(BJ) relaxations of a cation, with its vibrations, and its single points in four functionals and with spin–orbit coupling, in PySCF (6 atoms): 63 s on 4 vCPUs (AMD EPYC).", "ωB97X-D3(BJ) relaxations of an anion, in PySCF (6 atoms): 246 s on 4 vCPUs (Intel Xeon)."]}